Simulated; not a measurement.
{"formula": "HfNb(PO4)3", "space_group": "R3c", "property": "relaxed structure and formation energy", "method": {"name": "r²SCAN", "program": "dft", "known_error": "On oxides and halides in our tests, it missed measured formation enthalpies by 0.07 eV per atom and volumes by 1% on average. Its competing phases and elements may have used any of our builds. Put on one zero, their energies agreed within 0.13 meV per atom in nine of ten, but about one magnetic run in fifty ended in another state."}, "notes": ["A learned potential took the relaxation's first steps, and DFT finished it. No distortion of lower symmetry was looked for, except any that an order of spins or orbitals brings, so the crystal may be unstable against one.", "The values with spin–orbit coupling rest on a further run, with no atom moved. All the others leave it out.", "The hull is built from a list of measured and predicted phases of these elements, in the same method. Most of those were relaxed by a learned potential and then loosely by DFT, which in a few left the potential's cell as it was.", "In our tests the cohesive energies of 22 transition metals missed by 0.4 eV per atom on average, and a compound carries its elements' errors in proportion.", "A label such as O1 counts that element's sites, in the structure's order.", "The formation energy is relative to hcp Hf, bcc Nb, black P (measured enthalpies usually start from red P or else from white P, which lies higher) and O₂ molecules.", "Our list of phases has no other structure of this formula, so none was compared.", "The relaxed crystal is itself among the listed phases, one from the Materials Project.", "In a wide-gap oxide of Ti, V, Nb, Ta, Mo or W, the gap in r²SCAN is typically 0 to 15% below the measured edge of absorption, by our tests."], "structure": {"cell": {"a": 8.781, "c": 22.522}, "sites": [["Hf", "6a", 0, 0, -0.0016], ["Nb", "6a", 0, 0, 0.2155], ["P", "18b", 0.0564, 0.3813, 0.2745], ["O", "18b", 0.0231, 0.1967, 0.5534], ["O", "18b", 0.0439, 0.2003, 0.2647], ["O", "18b", 0.1453, 0.4602, 0.6179], ["O", "18b", 0.1739, 0.4665, 0.3295]], "relaxed_in": "r²SCAN", "before_relaxation": {"source": "a calculated one from the Materials Project", "space_group": "R3c", "cell": {"a": 8.88, "c": 22.734}, "sites": [["Hf", "6a", 0, 0, 0], ["Nb", "6a", 0, 0, 0.2154], ["P", "18b", 0.0522, 0.3824, 0.2745], ["O", "18b", 0.0246, 0.1967, 0.5538], ["O", "18b", 0.0373, 0.201, 0.2647], ["O", "18b", 0.1516, 0.4621, 0.6181], ["O", "18b", 0.1696, 0.4687, 0.3294]]}}, "values": {"formation_energy_eV_per_atom": -2.815, "energy_above_hull_meV_per_atom": 0, "cohesive_energy_eV_per_atom": 6.17, "band_gap_eV": 3.59, "gap_is_direct": true, "least_direct_gap_eV": 3.59, "density_g_per_cm3": 3.69, "volume_Å3_per_atom": 14.75, "magnetic_order": "none", "formation_energy_with_spin_orbit_eV_per_atom": -2.814, "band_gap_with_spin_orbit_eV": 3.57, "least_direct_gap_with_spin_orbit_eV": 3.57, "dimensions_of_bonding": 3, "is_polar": true, "nearest_neighbours_Å": {"P–O": 1.51, "Nb–O": 1.95, "Hf–O": 2.04}, "neighbours": {"Hf": "6 O (3 at 2.04 and 3 at 2.05 Å) [HfO₆ octahedron, angles 87 to 95°]", "Nb": "6 O (3 at 1.95 and 3 at 2.00 Å) [NbO₆ octahedron]", "P": "4 O (2 at 1.51 and 2 at 1.55 Å)", "O1 and O3": "1 P at 1.51 Å and 1 Hf at 2.04 to 2.05 Å (P–O–Hf 157°)", "O2 and O4": "1 P at 1.55 Å and 1 Nb at 1.95 to 2.00 Å (P–O–Nb 152 to 155°)"}, "lowest_mixture_of_other_formulas": [{"formula": "HfP2O7", "space_group": "P2_1/c", "share_of_atoms": 0.588, "formation_energy_eV_per_atom": -2.886, "structure_is_from": "the Materials Project"}, {"formula": "NbO(PO4)", "space_group": "P2_1/c", "share_of_atoms": 0.412, "formation_energy_eV_per_atom": -2.694, "structure_is_from": "the Materials Project"}], "energy_above_that_mixture_meV_per_atom": -8}, "notes_on_the_results": {"notes": ["Through its 6 O, Hf shares corners with 6 P. Through its 6 O, Nb shares corners with 6 P. Through its 4 O, P shares corners with 2 Hf and 2 Nb.", "No moments survive from a start with parallel spins.", "The band gap is direct, at the zone-boundary point k = (0, 0.5, 1). The valence bands are as high at a point near k = (0, 0.3, 0.6), to within 0.01 eV. Here k is in the reciprocal axes of the conventional cell."]}, "run_times": {"relaxation_and_ground_state": ["The learned potential PET-MAD, first guess at the structure, which DFT may not use (34 atoms): 13 s on 4 vCPUs (AMD EPYC).", "r²SCAN single point, 2 runs (34 atoms): 17 s (16 k-points) and 41 s (25 k-points, spin-polarised) on 4 vCPUs (AMD EPYC).", "r²SCAN single point (34 atoms, 108 k-points): 15 s on 16 vCPUs (AMD EPYC).", "r²SCAN relaxation (34 atoms, 25 k-points, 7 steps): 17 s on 16 vCPUs (AMD EPYC).", "r²SCAN single point with band energies, 2 runs (34 atoms, 25 k-points): 31 s (bands at 36 k-points) and 38 s (bands at 28 k-points) on 16 vCPUs (AMD EPYC).", "r²SCAN+SOC single point with band energies (34 atoms, 16 k-points, bands at 8 k-points): 41 s on 16 vCPUs (AMD EPYC).", "Together these used 43 vCPU-minutes."]}}